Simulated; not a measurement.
{"formula": "Ca2Ni2GaC", "space_group": "Immm", "property": "electric field gradients and quadrupole couplings", "method": {"name": "r²SCAN", "program": "our DFT code", "known_error": "In our tests on 74 crystals, 83 quadrupole couplings of various elements lay typically 10% from the measured ones, and within 25% four times in five, though small ones can be far off."}, "notes": ["The gradients are for atoms at rest. Vzz is the tensor's principal value of largest size. A coupling is the size of eQVzz/h, for the isotope's tabulated quadrupole moment Q (Stone, IAEA, INDC(NDS)-0833, 2021).", "The gradient at Ni is less sure than the known error says. In our repeats of gradients over 0.3 × 10²¹ V/m² that passed our other checks, our DFT code's and VASP's sizes differed by over a quarter at 17 of 48 sites of Ni and 12 of 44 of Ir, against 4% of all others."], "caution": "Some of these results are doubtful; see the notes after them.", "values": {"sites": {"Ca": {"Vzz_1e21_V_per_m2": 2.81, "asymmetry": 0.43, "isotope": "43Ca", "quadrupole_coupling_size_MHz": 2.77, "highest_NQR_line_MHz": 0.583}, "Ni": {"Vzz_1e21_V_per_m2": -3.88, "asymmetry": 0.25, "isotope": "61Ni", "quadrupole_coupling_size_MHz": 15.2, "highest_NQR_line_MHz": 7.67}, "Ga": {"Vzz_1e21_V_per_m2": -13.5, "asymmetry": 0.82, "Vzz_axis": "along a", "isotope": "69Ga", "quadrupole_coupling_size_MHz": 56.0, "highest_NQR_line_MHz": 31.0}, "C": {"Vzz_1e21_V_per_m2": -3.69, "asymmetry": 0.1}}}, "structure": {"cell": {"a": 3.992, "b": 6.082, "c": 8.795}, "sites": [["Ca", "4i", 0, 0, 0.3111], ["Ni", "4g", 0, 0.211, 0], ["Ga", "2b", 0, 0.5, 0.5], ["C", "2d", 0.5, 0, 0.5]], "relaxed_in": "r²SCAN", "starting_structure": "a calculated one, made by putting other elements into a structure from the Materials Project or the Crystallography Open Database and relaxing it with the learned potential PET-OMat"}, "ground_state": {"method": "r²SCAN", "program": "our DFT code", "energy_above_hull_meV_per_atom": 0, "magnetic_order": "none"}, "notes_on_the_results": {"notes": ["By Löwdin's projections, Ga's p orbital along the axis of Vzz holds 1.03 electrons, and the two across it 0.85 each on average. These counts move charge from anions to cations, so they compare only between sites with like neighbours, and to about 0.03 electron. In our tests an imbalance of under 0.2 electron followed the gradient poorly.", "At Ca, Ni and C, a coarser mesh of k-points may change the gradient by up to a quarter, or by 0.04 × 10²¹ V/m² where it is small.", "Where the asymmetry is near 1, Vzz's sign and axis say little."]}, "run_times": {"this_property": ["Our DFT code, r²SCAN single point with electric field gradients (6 atoms, 4,608 k-points): 29 s on 16 vCPUs (AMD EPYC).", "Our DFT code, r²SCAN single point with electric field gradients (6 atoms, 1,728 k-points): 25 s on 4 vCPUs (AMD EPYC).", "Our DFT code, r²SCAN single point (6 atoms, 864 k-points): 29 s on 4 vCPUs (AMD EPYC).", "Together these used 11 vCPU-minutes."]}}